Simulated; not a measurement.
{"material": "amorphous Si₇₀Y₁₆B₁₄ oxide", "family": "silicate glasses and oxynitrides", "design": {"base": "Si", "second": "Y", "second_percent": 16, "third": "B", "third_percent": 14, "fourth": null, "fourth_percent": 0, "nitrogen": 0}, "nominal_atomic_percent": {"B": 4.91, "O": 64.91, "Si": 24.56, "Y": 5.61}, "method": "One cell of this glass, which learned potentials quenched from the melt and DFT then relaxed. One cell's values scatter about the glass's. Springs kept the hot anions from pairing. So fast a quench leaves more disorder than a real glass has, and the composition may really crystallise or unmix. VASP then calculated the cells in r²SCAN+rVV10 at one k-point, without spin. A cell counts as relaxed if no force is over 0.15 eV/Å. A learned potential proposes how the ions follow a strain or a field, and directions in which it slides are pinned. That can leave one cell's modulus a fifth too high. The moduli are Voigt's averages, an upper bound. Neighbours are counted within 1.32 times the cation's usual distance to its three nearest anions, and their means are over the cations. The mean bond length averages each kind of bond's median. The formation energy is from the elements' crystals and molecules, whose runs had their own cutoff and k-meshes, with no correction. The electrons' responses are plain r²SCAN's. The spectrum is of independent electrons on a finer mesh, with the empty bands raised by HSE06's shift. Tauc's line is fitted where α is 30,000 to 200,000 per cm, and no gap is given where it ends well below the cells' lowest transitions. The index is at 633 nm, from ε∞ in a finite field, with that spectrum's dispersion.", "check_against_measurements": {"summary": "Against measurements on dense films and bulk glasses of oxides and oxynitrides, this method's mean error, and its root-mean-square error in a change, were: density 1% low and 5% (45 cases); Young's modulus 18% low and 21% (29 cases); index 1% high and 3% (34 cases); dielectric constant κ 3% low and 37% (76 cases); Tauc gap 13% low and 23% (31 cases, and 1 with no value). Over amorphous materials of all sorts, they were 1% high and 2% for 50 bond lengths, and 1% high and 13% for 53 coordination numbers. No formation energy or thermal conductivity was compared.", "properties": {"density": {"bar": "met", "least_change_taken_as_resolved": "12%"}, "Young's modulus": {"bar": "missed, with an error in a change of 21% (23% among films), against a bar of 11% and 64% for predicting no change", "least_change_taken_as_resolved": "26%"}, "refractive index": {"bar": "missed, with an error in a change of 4.1% among films, against a bar of 3.5% and 19% for predicting no change", "least_change_taken_as_resolved": "7%"}, "dielectric constant κ": {"bar": "missed, with an error in a change of 37% (45% among films), against a bar of 15% and 90% for predicting no change", "least_change_taken_as_resolved": "45%"}, "Tauc gap": {"bar": "missed, with an error in a change of 23%, against a bar of 9% and 39% for predicting no change", "least_change_taken_as_resolved": "26%"}, "mean bond length": {"bar": "missed, with an error in a change of 2.7% among films, against a bar of 2% and 22% for predicting no change", "least_change_taken_as_resolved": "4%"}, "mean coordination number": {"bar": "missed, with an error in a change of 13% (15% among films), against a bar of 10% and 69% for predicting no change", "least_change_taken_as_resolved": "17%"}}}, "atoms_in_the_cell": {"B": 4, "O": 63, "Si": 24, "Y": 6}, "density_g_per_cm3": 2.685, "youngs_modulus_gpa": 48.772, "mean_coordination": 4.265, "mean_bond_length_angstrom": 1.778, "formation_energy_ev_per_atom": -3.052, "static_dielectric_constant": 5.515, "refractive_index": 1.549, "tauc_gap_ev": 7.057, "bulk_modulus_gpa": 37.469, "shear_modulus_gpa": 19.006, "electronic_dielectric_constant": 2.367, "hse06_gap_between_levels_at_gamma_ev": 6.439, "failures": [], "structure_from_the_learned_potential": {"cubic_cell_side_angstrom": 11.207, "positions_angstrom": {"B": [[5.098, 4.823, 0.974], [7.087, 9.752, 2.032], [6.309, 8.874, 7.015], [10.92, 2.03, 1.46]], "O": [[7.271, 10.094, 9.657], [6.024, 10.181, 7.341], [8.527, 4.459, 3.12], [10.216, 2.93, 2.166], [10.58, 5.989, 0.494], [10.482, 0.481, 9.171], [4.848, 3.571, 1.24], [3.336, 5.446, 4.95], [7.038, 8.592, 5.933], [10.86, 0.245, 6.559], [6.233, 1.454, 4.761], [3.695, 2.353, 4.857], [0.792, 7.859, 10.602], [3.377, 9.352, 0.706], [9.521, 8.882, 10.307], [3.217, 8.53, 3.818], [1.162, 10.497, 10.718], [6.274, 5.428, 0.614], [2.325, 4.049, 2.406], [7.234, 10.577, 3.139], [11.003, 5.123, 4.096], [7.896, 6.092, 7.569], [1.174, 10.065, 3.065], [10.302, 6.652, 9.161], [7.94, 1.856, 2.869], [1.726, 6.554, 1.563], [8.483, 11.121, 7.574], [10.055, 4.743, 6.728], [10.861, 4.15, 9.826], [7.278, 7.601, 10.704], [5.512, 6.666, 3.904], [4.246, 2.587, 9.319], [9.613, 2.356, 7.44], [1.654, 1.394, 3.757], [1.649, 9.904, 5.598], [8.439, 5.221, 10.362], [5.545, 2.925, 6.826], [11.003, 0.735, 1.911], [1.779, 0.252, 8.358], [0.158, 9.279, 8.531], [3.747, 1.16, 7.552], [10.033, 7.46, 6.73], [9.558, 2.78, 4.833], [3.442, 0.408, 10.32], [5.405, 0.963, 2.331], [6.048, 5.715, 9.226], [1.964, 4.524, 11.045], [8.581, 6.06, 5.092], [0.698, 2.911, 6.082], [9.418, 6.933, 2.967], [0.463, 2.389, 0.392], [1.726, 2.495, 9.36], [4.011, 5.772, 1.119], [5.59, 4.086, 4.496], [9.516, 9.184, 4.078], [11.011, 8.356, 1.727], [6.381, 1.193, 8.601], [6.299, 8.655, 2.217], [5.477, 5.789, 6.483], [2.422, 0.506, 1.476], [7.879, 9.846, 0.925], [5.925, 7.916, 7.914], [0.542, 7.985, 4.266]], "Si": [[2.489, 5.127, 1.235], [7.013, 5.997, 10.51], [0.612, 10.767, 9.229], [10.764, 8.15, 9.581], [9.503, 5.535, 3.814], [1.206, 0.374, 2.603], [2.669, 10.665, 0.174], [0.429, 7.186, 0.811], [5.098, 2.03, 8.078], [10.302, 3.213, 6.24], [5.257, 2.681, 5.243], [10.02, 5.462, 10.254], [9.035, 2.926, 3.29], [9.841, 0.793, 7.695], [4.94, 5.553, 4.946], [7.956, 9.075, 10.694], [6.303, 6.345, 7.738], [2.973, 1.42, 9.103], [10.454, 8.203, 3.231], [7.031, 10.958, 8.316], [6.676, 0.915, 3.27], [1.812, 9.089, 4.205], [9.196, 6.118, 6.636], [0.956, 3.394, 10.436]], "Y": [[3.722, 2.177, 2.431], [4.248, 7.897, 2.105], [1.897, 0.926, 6.06], [1.715, 4.194, 4.511], [7.377, 7.859, 4.067], [10.657, 9.317, 6.046]]}}, "structure_relaxed_by_dft": {"cubic_cell_side_angstrom": 11.179, "positions_angstrom": {"B": [[5.092, 4.796, 0.987], [7.079, 9.738, 2.019], [6.276, 8.862, 7.002], [10.881, 2.008, 1.446]], "O": [[7.251, 10.056, 9.619], [5.995, 10.178, 7.317], [8.488, 4.453, 3.099], [10.187, 2.919, 2.15], [10.544, 5.973, 0.49], [10.462, 0.488, 9.153], [4.856, 3.538, 1.253], [3.338, 5.426, 4.901], [7.016, 8.569, 5.927], [10.849, 0.265, 6.542], [6.236, 1.44, 4.784], [3.698, 2.341, 4.857], [0.809, 7.821, 10.557], [3.368, 9.319, 0.714], [9.516, 8.865, 10.282], [3.227, 8.481, 3.805], [1.157, 10.468, 10.703], [6.254, 5.432, 0.63], [2.306, 4.013, 2.401], [7.241, 10.526, 3.159], [10.963, 5.122, 4.071], [7.865, 6.098, 7.556], [1.188, 10.032, 3.068], [10.264, 6.626, 9.128], [7.92, 1.84, 2.87], [1.713, 6.528, 1.569], [8.47, 11.083, 7.548], [10.023, 4.749, 6.712], [10.813, 4.123, 9.787], [7.27, 7.583, 10.679], [5.523, 6.645, 3.872], [4.238, 2.596, 9.315], [9.572, 2.362, 7.43], [1.633, 1.397, 3.758], [1.657, 9.877, 5.591], [8.401, 5.188, 10.334], [5.535, 2.948, 6.824], [10.964, 0.714, 1.913], [1.787, 0.243, 8.337], [0.161, 9.259, 8.499], [3.757, 1.165, 7.539], [9.998, 7.467, 6.717], [9.525, 2.779, 4.823], [3.441, 0.411, 10.304], [5.388, 0.913, 2.365], [6.015, 5.7, 9.207], [1.939, 4.504, 11.012], [8.549, 6.061, 5.07], [0.692, 2.915, 6.077], [9.379, 6.939, 2.942], [0.457, 2.358, 0.375], [1.719, 2.49, 9.312], [3.99, 5.73, 1.121], [5.598, 4.067, 4.473], [9.504, 9.185, 4.064], [10.99, 8.35, 1.708], [6.386, 1.208, 8.584], [6.275, 8.648, 2.187], [5.455, 5.776, 6.457], [2.417, 0.506, 1.483], [7.875, 9.841, 0.917], [5.877, 7.903, 7.895], [0.544, 7.954, 4.251]], "Si": [[2.464, 5.098, 1.233], [6.988, 5.981, 10.486], [0.615, 10.734, 9.21], [10.746, 8.12, 9.542], [9.463, 5.537, 3.785], [1.197, 0.369, 2.605], [2.666, 10.637, 0.183], [0.428, 7.168, 0.802], [5.098, 2.046, 8.075], [10.267, 3.218, 6.231], [5.259, 2.676, 5.245], [9.981, 5.437, 10.223], [9.009, 2.925, 3.277], [9.82, 0.799, 7.678], [4.942, 5.537, 4.913], [7.95, 9.058, 10.663], [6.269, 6.333, 7.719], [2.97, 1.416, 9.082], [10.434, 8.196, 3.213], [7.016, 10.939, 8.291], [6.673, 0.891, 3.292], [1.826, 9.048, 4.205], [9.163, 6.122, 6.615], [0.938, 3.371, 10.395]], "Y": [[3.723, 2.161, 2.448], [4.246, 7.856, 2.08], [1.906, 0.926, 6.047], [1.696, 4.191, 4.503], [7.354, 7.881, 4.047], [10.631, 9.314, 6.024]]}}, "run_times": ["melt and quench on the learned potential PET-MAD-S 1.6 (with VASP's single points, to correct its pressure), 6 runs (97 to 102 atoms): 3,783 to 6,191 s each on 4 vCPUs (AMD EPYC, Intel Xeon).", "r²SCAN+rVV10 relaxation in VASP, 6 runs (97 to 102 atoms): 271 to 690 s each on 16 vCPUs (AMD EPYC, Intel Xeon).", "r²SCAN response to a field in VASP, 4 runs (97 atoms): 987 to 2,515 s each on 16 vCPUs (AMD EPYC).", "r²SCAN response to a field in VASP (again, by damped steps, as the Born charges had missed their sum rule) (97 atoms): 1,613 s on 16 vCPUs (AMD EPYC).", "r²SCAN+rVV10 force constants in VASP, 4 runs (97 atoms): 412 to 687 s each on 16 vCPUs (AMD EPYC, Intel Xeon).", "r²SCAN+rVV10 elastic constants in VASP, 6 runs (97 to 102 atoms): 749 to 1,209 s each on 16 vCPUs (AMD EPYC, Intel Xeon).", "HSE06 levels in VASP, 4 runs (97 atoms): 142 to 233 s each on 16 vCPUs (AMD EPYC, Intel Xeon).", "r²SCAN optical spectrum in VASP, 4 runs (97 atoms): 395 to 495 s each on 16 vCPUs (AMD EPYC, Intel Xeon)."]}